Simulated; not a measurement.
{"formula": "CdZnSi2P4", "space_group": "I-4", "property": "point defect", "of": {"defect": "Fe on Zn's site"}, "method": {"name": "HSE06 supercell at one k-point, with the atoms held where r²SCAN left them after a search in PBEsol, and corrected for its size", "program": "VASP 6.6.1, with our DFT code for the band gap and the permittivities, and pydefect 0.10.1 for the correction", "known_error": "Twelve levels of V to Ni in five semiconductors, none an oxide or halide, lay 0.2 eV too near the valence band on average and up to 0.75."}, "notes": ["Charges from +2 to −4 were calculated, in a supercell of 48 atoms whose images lie 10.2 Å apart. There, at one mean-value k-point, away from Γ, VASP relaxed 32 defect structures with PBEsol, and then, with r²SCAN, the best at each charge that the defect held. A relaxation stops, often at its first step in the second functional, once it is predicted to gain under 4 meV more in the first or 8 meV in the second, and that gain is counted. One that runs out of steps may have up to 50 meV left. The size correction (after Kumagai and Oba) uses a static permittivity of 11.6 to 11.8 by axis.", "Where Fe has a partly filled d or f shell, its levels are less sure, since its structures and spins are r²SCAN's, and a hybrid too can misplace such a shell.", "An electron that might trap itself beside it wasn't sought. Only the nearest neighbours are listed, so longer bonds may be left out.", "The remaining notes are on the crystal's structure and ground state.", "The gap in r²SCAN is typically 20 to 30% too narrow, by our tests."], "caution": "Some of these results are doubtful; see the notes after them.", "structure": {"cell": {"a": 5.527, "c": 10.512}, "sites": [["Cd", "2a", 0, 0, 0], ["Zn", "2c", 0, 0.5, 0.25], ["Si", "2b", 0, 0, 0.5], ["Si", "2d", 0, 0.5, 0.75], ["P", "8g", 0.2183, 0.2385, 0.6304]], "relaxed_in": "r²SCAN", "starting_structure": "a calculated one from the Open Quantum Materials Database"}, "values": {"host_band_gap_eV": 2.13, "stable_charges": [1, 0, -1], "transition_levels": [{"charges": "+1/0", "above_valence_band_eV": 0.07, "below_conduction_band_eV": 2.06}, {"charges": "0/-1", "above_valence_band_eV": 1.77, "below_conduction_band_eV": 0.36}]}, "ground_state": {"method": "r²SCAN", "program": "our DFT code", "energy_above_hull_meV_per_atom": 14, "magnetic_order": "none"}, "notes_on_the_results": {"notes": ["VASP then ran HSE06 on three of the defect's structures and on the perfect cell, with the atoms held. Those are the states that were stable in r²SCAN or might become so, and the hybrid hasn't tested any other charge. The valence-band top is the perfect cell's highest level, moved by r²SCAN's step from its k-point to the true top, and the gap of 2.1 eV is HSE06's by our DFT code.", "As the Fermi level rises through the gap, the defect's charge goes from +1 to 0, then −1. (+1/0) lies 0.07 eV above the valence-band top and 2.06 eV below the conduction-band bottom. (0/−1) lies 1.77 eV above the valence-band top and 0.36 eV below the conduction-band bottom.", "Counting from the valence-band top, the study from r²SCAN's energies, in the same gap, has (+1/0) at 0.43 eV; (0/−1) at 1.46 eV.", "At a charge of 0, with four unpaired electrons and 96% of the atoms' spin on one Fe, it has 4 P at 2.37 Å, where Zn had 4 P at 2.40 Å. At a charge of −1, with three unpaired electrons and 97% of the atoms' spin on one Fe, it has 4 P at 2.31 Å, where Zn had 4 P at 2.40 Å. At a charge of +1, with five unpaired electrons and 88% of the atoms' spin on one Fe, it has 4 P at 2.37 Å, where Zn had 4 P at 2.40 Å.", "The level (+1/0) lies so near the valence-band top that the charge +1 may not be stable."]}, "run_times": {"this_property": ["Our DFT code, r²SCAN single point (8 atoms, 4×4×4 k-mesh): 6 s on 4 vCPUs (AMD EPYC).", "Our DFT code, HSE06 single point with band energies (8 atoms, 4×4×4 k-mesh, bands at 1 k-point): 25 s on 16 vCPUs (AMD EPYC).", "Our DFT code, r²SCAN single point with band energies (8 atoms, 128 k-points, bands at 4 k-points): 14 s on 4 vCPUs (Intel Xeon).", "Our DFT code, r²SCAN DFPT Γ-point phonons, permittivity and Born charges with their ground state (8 atoms, 5×5×5 k-mesh, further k-points of its own for the field's response): 24 s on 16 vCPUs (AMD EPYC).", "pydefect, finite-size charge corrections, 41 runs: 2 to 3 s each on 4 vCPUs, summing to 1.7 min.", "Its runs, timed or not, include those on the perfect crystal, and the semilocal search for the defect's structures."]}}